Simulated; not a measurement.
{"formula": "ZnFe2(SO4)4·14H2O", "space_group": "P-1", "property": "orbital make-up of the electronic states", "method": {"name": "r²SCAN+U+rVV10 (U = 2.5 eV on Fe), with Löwdin's projections of the states", "program": "our DFT code", "known_error": "In our tests on eleven compounds of Cr to Ni, VASP's U, which acts on other orbitals than our DFT code's, gave the d states 1 to 9 points more of the valence edge, in one made the lowest empty state another band's, and moved the d states' centre up by up to 0.4 eV and the anion's p down by up to 0.6 in the five where those were compared, while another choice of orbitals often changes a share by 10 to 60% of itself."}, "notes": ["Our DFT code projects the states on free atoms' orbitals, made orthogonal by Löwdin's method, and our own script averages over energy, so counts and shares are approximate.", "A shell's centre is the mean energy of the middle 80% of its filled states, over all its element's atoms, and its marks are the means around their 10% and 90% points. Its count includes its share of the bonds, so a formally empty shell has one too.", "What a shell has below the lowest energy that is counted, as in the 2s bands of N, O and F, is left out, so its count can be short.", "In our tests against measurement (in arXiv:1505.05245 and arXiv:2007.11150), r²SCAN put the d states of Zn and Cd 1.6 to 3.2 eV too high.", "Energies are from the valence-band top, and states are counted down to −12 eV, or −17 for Zn 3d. A shell may have gaps between its marks, so its centre is a mean and needn't be a level. Weight in a distant band can pull a mark far out, and the centre too.", "The U lowers the filled states of the shell that it acts on and raises the empty ones, so these figures depend on its size.", "The shares of the highest filled and the lowest empty state are means over any states that are degenerate with them. Those within 0.3 eV can differ, since a flatter band nearby can outweigh that state.", "The rest of the states lies in shells that aren't named, such as most elements' outer s, or in no orbital, as between the atoms. Most metals' empty p shells aren't projected on, so their neighbours' counts and shares take in part of that weight.", "The remaining notes are on the crystal's structure and ground state.", "In our tests on oxides, the gap in r²SCAN with a U missed measured ones by 0.5 eV on average, and was about as often too wide as too narrow.", "r²SCAN+U+rVV10 can choose the wrong magnetic order, or give one to a crystal that really has none."], "caution": "The crystal's structure or ground state is in some doubt; see the notes after the results.", "values": {"filled_shells": {"Zn 3d": {"electrons_per_atom": 10.0, "centre_eV": -2.86, "lower_mark_eV": -4.6, "upper_mark_eV": -0.7}, "Fe 3d": {"electrons_per_atom": 5.6, "centre_eV": -6.02, "lower_mark_eV": -8.0, "upper_mark_eV": -2.1}, "H 1s": {"electrons_per_atom": 0.4, "centre_eV": -6.98, "lower_mark_eV": -8.3, "upper_mark_eV": -4.2}, "S 3p": {"electrons_per_atom": 1.2, "centre_eV": -5.95, "lower_mark_eV": -7.7, "upper_mark_eV": -3.5}, "O 2p": {"electrons_per_atom": 5.0, "centre_eV": -3.27, "lower_mark_eV": -7.4, "upper_mark_eV": -0.4}}, "shares_within_0.3_eV_of_the_valence_band_top_percent": {"O 2p": 88, "Zn 3d": 9, "Fe 3d": 1, "the rest": 2}, "shares_within_0.3_eV_of_the_conduction_band_bottom_percent": {"Fe 3d": 91, "O 2p": 7, "H 1s": 1, "the rest": 1}, "shares_of_the_highest_filled_state_percent": {"O 2p": 80, "Zn 3d": 18, "the rest": 2}, "shares_of_the_lowest_empty_state_percent": {"Fe 3d": 91, "O 2p": 7, "H 1s": 1, "the rest": 1}}, "structure": {"cell": {"a": 6.355, "b": 6.267, "c": 14.896, "alpha": 87.03, "beta": 91.93, "gamma": 79.75}, "sites": [["Zn", "1a", 0, 0, 0], ["Fe", "2i", 0.3979, 0.3483, 0.3168], ["H", "2i", -0.0007, 0.7578, 0.1631], ["H", "2i", 0.0241, 0.3801, 0.2341], ["H", "2i", 0.0891, 0.138, 0.2756], ["H", "2i", 0.165, 0.2493, 0.111], ["H", "2i", 0.1901, 0.3444, 0.0119], ["H", "2i", 0.189, 0.3133, 0.4754], ["H", "2i", 0.2269, 0.8206, 0.1454], ["H", "2i", 0.2464, 0.5007, 0.6211], ["H", "2i", 0.2955, 0.9922, 0.6768], ["H", "2i", 0.2858, 0.0822, 0.4432], ["H", "2i", 0.3049, 0.6833, 0.5524], ["H", "2i", 0.3404, 0.7359, 0.9488], ["H", "2i", 0.3912, 0.9693, 0.9236], ["H", "2i", 0.4767, 0.0494, 0.7419], ["S", "2i", 0.0934, 0.7723, 0.3855], ["S", "2i", 0.3714, 0.4019, 0.8378], ["O", "2i", 0.0239, 0.0316, 0.665], ["O", "2i", 0.0542, 0.3614, 0.5779], ["O", "2i", 0.0754, 0.8494, 0.1262], ["O", "2i", 0.1009, 0.2699, 0.0505], ["O", "2i", 0.1713, 0.4126, 0.7829], ["O", "2i", 0.1484, 0.2585, 0.2453], ["O", "2i", 0.2303, 0.8338, 0.4583], ["O", "2i", 0.2348, 0.6448, 0.3206], ["O", "2i", 0.2933, 0.2388, 0.4352], ["O", "2i", 0.3151, 0.8877, 0.9644], ["O", "2i", 0.3348, 0.455, 0.9307], ["O", "2i", 0.3451, 0.6025, 0.6113], ["O", "2i", 0.4522, 0.9672, 0.6884], ["O", "2i", 0.4939, 0.5672, 0.7989], ["O", "2i", 0.5006, 0.1809, 0.8336]], "relaxed_in": "r²SCAN+U+rVV10 (U = 2.5 eV on Fe)", "starting_structure": "a calculated one from the Materials Project"}, "ground_state": {"method": "r²SCAN+U+rVV10", "program": "our DFT code", "energy_above_hull_meV_per_atom": 1, "magnetic_order": "antiferromagnetic", "kind_of_order_is_decided_in_this_method": false}, "notes_on_the_results": {"notes": ["The remaining notes are on the crystal's structure and ground state.", "The magnetic order is undecided, since the lowest states are too close to rank with confidence."]}, "run_times": {"this_property": ["Our DFT code, r²SCAN+U+rVV10 single point with density of states (65 atoms, 48 k-points, 324-point k-mesh for the density of states, spin-polarised): 12 min on 16 vCPUs (AMD EPYC)."]}}